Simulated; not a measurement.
{"title": "Dissociative adsorption, on bare Ir(111): RuO₄ dissociates at its bond to O", "sort": "dissociative adsorption", "process": "Steps of this sort occur in chemical vapour and atomic layer deposition. These molecules and this surface are one of many combinations that were calculated for comparison, and need not be a working process.", "equation": "RuO₄ → RuO₃* + O*", "notation": "A star marks what is bound to the surface.", "surface": "bare Ir(111)", "molecules": ["RuO₄, ruthenium tetroxide"], "series": [{"series": "on several surfaces: RuO₄ dissociates at its bond to O", "what_changes": "the surface", "here": "bare Ir(111)"}], "method": {"slab": "The slab was cut from the bulk crystal, with 4 atomic layers. The lowest 2 are held at the bulk's places. The cell has r²SCAN+rVV10's own lattice constants. For this record DFT relaxed all but the 32 held atoms of the slab's 64 (Ir₆₄), in a periodic cell of 10.84 by 10.84 Å at 120° (1.02 nm²) that is 25 Å high.", "dft": "Plane-wave PAW DFT in our DFT code, with a cutoff of 570 eV (around which the plane waves fade out), a 3×3 mesh of k-points shifted from Γ by 0.5 and 0.5 of a step, Gaussian smearing of 0.2 eV and a dipole correction. Each gas is one molecule in a box, at the same cutoff. Structures were converged on r²SCAN+rVV10's own forces, to 0.03 eV/Å unless a doubt says otherwise, by our optimiser, in which a learned potential only chooses the next point. Each energy is then a single point with a search for lower electronic states, magnetic ones included. The values in rev-vdW-DF2 and RPBE are such single points on r²SCAN+rVV10's structures, and not those methods' own minima or saddles. RPBE has no dispersion term, so can put a state that dispersion binds, as it does a large adsorbed molecule, far too high.", "search": "Paths were searched with the potential PET-MAD (PET-MAD-S 1.6, learned from r²SCAN without spin), with D3(BJ) added. From 6 choices of reacting atoms it relaxed 224 poses with the bonds half made, tried to climb from 32 of them to saddles, and drove the bonds from 20 other starts, and found 22 paths, repeats included. The choices were of these sorts: over one Ir atom; with the molecule's Ru brought to an Ir atom bonded to nine Ir, and its O to an Ir atom bonded to nine Ir; with only the ligand brought to an Ir atom bonded to nine Ir. A second learned potential made 159 further searches for saddles and relaxed 200 poses of the adsorbed gas. 5 of the lowest paths were then tried in DFT. The record gives one that runs downhill from the gas if there is one, and otherwise the lowest, preferring those without side reactions. Each saddle has a negative curvature in DFT, and was followed down on both sides. A lower path, or another reaction altogether, may exist. Any barrier between the gas and the path's start wasn't searched for in DFT.", "zero_point_terms": "They are harmonic, from the vibrations of 7 atoms at and around the reacting bonds, with all the others held. Each is for r²SCAN+rVV10's own states, and needn't suit a method whose value is between others.", "warnings": "The optimiser's points go through the program's interface for dynamics, which can warn of a trajectory's energy whenever the search jumps to an unrelated structure. A real change of electronic state at a given structure shows against its single point, and is then listed as a doubt."}, "known_errors": ["This sort of step missed our check against measurements. Against 10 barriers from the gas to the dissociation of H₂, CH₄ and NH₃ on elemental metals, derived from experiments, r²SCAN+rVV10 was off by 0.34 eV on average (55% of their mean size), and too low in 9. Of 24 differences over 0.3 eV between those cases, r²SCAN+rVV10 had the right sign in 24, and was off by 0.26 eV (35%) on average. Most of the references are for a rigid face, where ours relaxes. That of H₂ on Ru is on the way in from the gas, where ours is a later saddle. No precursor was checked.", "In 97 random steps of this kind, searched with one potential, a second search with twice the tries found a path more than 0.1 eV lower, or one with no barrier, in 16, where barriers averaged 0.9 eV. Three slower ones hadn't ended, and neither search can find a mechanism that wasn't among its routes.", "On our structures, mostly of non-metals, VASP's single points repeated 133 of r²SCAN+rVV10's barriers to 0.008 eV on average (1% of their mean size), and 159 reaction energies to 0.012 eV (1%). A finer k-mesh moved such values by under 0.01 eV on average (under 1%), and by 0.17 eV at most.", "Energies are electronic ones, extrapolated to no smearing, with no zero-point, thermal or entropy terms and no spin–orbit coupling. They hold for this slab and coverage, and the slab's size wasn't varied for this case."], "doubts": ["Some of these results are doubtful; see the notes after them."], "reacting_bonds": {"site_and_mechanism": "with the molecule's Ru brought to an Ir atom bonded to nine Ir, and its O to an Ir atom bonded to nine Ir", "bonds_to_break": ["Ru65–O66"], "pairs_that_the_search_drew_together": ["Ru65–Ir52", "O66–Ir51"]}, "outcome": "One saddle was found on the path.", "values": [{"quantity": "barrier", "definition": "The energy of the saddle less that of the adsorbed complex. The path itself starts 0.03 eV above the latter, and no barrier between those two was calculated.", "eV": {"r²SCAN+rVV10": 0.38, "rev-vdW-DF2": 0.39, "RPBE": 0.31}, "agreement": "The slab's 2 methods with dispersion span 0.01 eV, or 3% of r²SCAN+rVV10's value.", "zero_point_term_to_add_eV": {"r²SCAN+rVV10": -0.02}}, {"quantity": "saddle's energy from the gas", "definition": "The energy of the saddle less that of the reactants apart. It's negative where the saddle lies below the gas's level.", "eV": {"r²SCAN+rVV10": -3.02, "rev-vdW-DF2": -2.41, "RPBE": -0.96}, "agreement": "The slab's 2 methods with dispersion agree on the sign, and span 0.61 eV, or 20% of r²SCAN+rVV10's value. RPBE, without dispersion, has the same sign as r²SCAN+rVV10.", "zero_point_term_to_add_eV": {"r²SCAN+rVV10": -0.01}}, {"quantity": "reverse barrier", "definition": "The energy of the saddle less that of the path's end.", "eV": {"r²SCAN+rVV10": 0.45, "rev-vdW-DF2": 0.36, "RPBE": 0.3}, "agreement": "The slab's 2 methods with dispersion span 0.09 eV, or 20% of r²SCAN+rVV10's value.", "zero_point_term_to_add_eV": {"r²SCAN+rVV10": 0.0}}, {"quantity": "adsorption energy", "definition": "The energy of the adsorbed complex less that of the reactants apart. It's negative where the gas binds, before it reacts. Only places near the reacting sites were searched.", "eV": {"r²SCAN+rVV10": -3.4, "rev-vdW-DF2": -2.8, "RPBE": -1.27}, "agreement": "The slab's 2 methods with dispersion agree on the sign, and span 0.60 eV, or 18% of r²SCAN+rVV10's value. RPBE, without dispersion, has the same sign as r²SCAN+rVV10.", "zero_point_term_to_add_eV": {"r²SCAN+rVV10": 0.01}}, {"quantity": "reaction energy", "definition": "The energy of the path's end less that of the reactants apart. It's negative where the step releases energy. The product is the minimum in which this path ends, and may not be the lowest.", "eV": {"r²SCAN+rVV10": -3.47, "rev-vdW-DF2": -2.78, "RPBE": -1.26}, "agreement": "The slab's 2 methods with dispersion agree on the sign, and span 0.69 eV, or 20% of r²SCAN+rVV10's value. RPBE, without dispersion, has the same sign as r²SCAN+rVV10.", "zero_point_term_to_add_eV": {"r²SCAN+rVV10": -0.01}}, {"quantity": "reaction energy to the lowest product found", "definition": "The same equation's energy, to the lowest product of a separate search over sites and conformers, which a learned potential proposed and DFT relaxed. No path to that product was calculated. This case's series take this value. Its route or site, before it relaxed: with the molecule's Ru brought to an Ir atom bonded to nine Ir, and its O to an Ir atom bonded to nine Ir. In it Ru65 is bonded to O66, O69, O68, Ir52, Ir56 and Ir53; O67 is bonded to Ir50, Ir51 and Ir55.", "eV": {"r²SCAN+rVV10": -4.02, "rev-vdW-DF2": -3.31, "RPBE": -1.82}, "agreement": "The slab's 2 methods with dispersion agree on the sign, and span 0.71 eV, or 18% of r²SCAN+rVV10's value. RPBE, without dispersion, has the same sign as r²SCAN+rVV10."}], "rate_constants": {"about": "log₁₀ of rates in s⁻¹ over one saddle at one site, by harmonic transition-state theory. Each takes its method's energies, and r²SCAN+rVV10's quantum vibrations of the atoms that the zero-point terms cover, with those under 50 cm⁻¹ raised to that. The spread is that of the methods with dispersion. It isn't the whole error, since tunnelling, other paths, anharmonic motion and the other atoms' entropy are left out. None is given where a barrier is too low for the theory, or from a molecule that the method binds by under 3kT. They haven't been checked against measurements, and aren't rates of growth or etching.", "tables": [{"of": "From the adsorbed complex over the saddle. The molecule can desorb instead, so this doesn't rank gases by how readily they react.", "rates": [{"celsius": 100, "log10_per_second": {"r²SCAN+rVV10": 7.9, "rev-vdW-DF2": 7.7, "RPBE": 8.8}, "spread_in_decades": 0.2}, {"celsius": 200, "log10_per_second": {"r²SCAN+rVV10": 9.0, "rev-vdW-DF2": 8.8, "RPBE": 9.7}, "spread_in_decades": 0.2}, {"celsius": 300, "log10_per_second": {"r²SCAN+rVV10": 9.7, "rev-vdW-DF2": 9.6, "RPBE": 10.3}, "spread_in_decades": 0.1}, {"celsius": 400, "log10_per_second": {"r²SCAN+rVV10": 10.2, "rev-vdW-DF2": 10.1, "RPBE": 10.7}, "spread_in_decades": 0.1}]}, {"of": "Backwards from the path's end over the saddle.", "rates": [{"celsius": 100, "log10_per_second": {"r²SCAN+rVV10": 6.1, "rev-vdW-DF2": 7.2, "RPBE": 8.1}, "spread_in_decades": 1.1}, {"celsius": 200, "log10_per_second": {"r²SCAN+rVV10": 7.4, "rev-vdW-DF2": 8.3, "RPBE": 8.9}, "spread_in_decades": 0.9}, {"celsius": 300, "log10_per_second": {"r²SCAN+rVV10": 8.2, "rev-vdW-DF2": 9.0, "RPBE": 9.5}, "spread_in_decades": 0.8}, {"celsius": 400, "log10_per_second": {"r²SCAN+rVV10": 8.8, "rev-vdW-DF2": 9.4, "RPBE": 9.9}, "spread_in_decades": 0.6}]}]}, "notes": ["In the potential, 1 of the 22 paths that were found reached the product with no saddle."], "states": {"about": "All of these are r²SCAN+rVV10's, unless a key names another method. An atom's number is its place in the cell, and a bonded neighbour is any atom within about 1.3 times the sum of the covalent radii, which at a saddle can be a mere contact. Energies count from the surface before the step, with any arriving gas far away. An imaginary wavenumber is from DFT's curvature along a direction that the optimiser's model gave, so its size is a lower limit. Where a molecule has no bound empty level, its LUMO is a state of its box. A d band's centre is taken from 10 eV below the Fermi level to 5 eV above. The dipole is the whole cell's, and is positive where its positive end is on top.", "in_order": [{"state": "the surface before the step", "is": "a minimum", "bonded_neighbours_Å": {"Ir51": "9 Ir at 2.68 to 2.71", "Ir52": "9 Ir at 2.68 to 2.71"}, "bader_charges_e": {"Ir51": -0.07, "Ir52": -0.07}, "work_function_eV": 5.63, "d_band_centres_from_the_fermi_level_eV": {"Ir51": -2.39, "Ir52": -2.39}, "dipole_e_Å": 0.01}, {"state": "the arriving gas", "is": "a molecule of RuO₄", "lengths_Å": {"Ru65–O66": 1.68}, "bonded_neighbours_Å": {"Ru65": "O69 1.68, O66 1.68, O68 1.68, O67 1.68", "O66": "Ru65 1.68"}, "bader_charges_e": {"Ru65": 2.42, "O66": -0.61}, "homo_lumo_gap_eV": {"r²SCAN+rVV10": 3.5}}, {"state": "the adsorbed complex", "is": "a minimum off the path, the lowest that was found with the gas whole, which may lie at another site", "energy_eV": -3.4, "lengths_Å": {"Ru65–O66": 1.92, "O66–Ir53": 1.89, "O67–Ir51": 1.9}, "bonded_neighbours_Å": {"Ir51": "O67 1.90, 9 Ir at 2.70 to 2.78", "Ir53": "O66 1.89, 9 Ir at 2.70 to 2.79", "Ru65": "O68 1.67, O69 1.88, O67 1.91, O66 1.92, Ir56 2.56, Ir52 2.87", "O66": "Ir53 1.89, Ru65 1.92", "O67": "Ir51 1.90, Ru65 1.91"}, "bader_charges_e": {"Ir51": 0.33, "Ir53": 0.34, "Ru65": 1.77, "O66": -0.79, "O67": -0.79, "sum over the atoms from the gas": -1.19}, "work_function_eV": 6.09, "dipole_e_Å": -0.25, "other_bonds_since_the_reactants": "Ir51–O67, Ir52–O69, Ir53–O66 and Ir56–Ru65 formed"}, {"state": "the path's start", "is": "a minimum", "energy_eV": -3.36, "lengths_Å": {"Ru65–O66": 1.83, "Ru65–Ir52": 3.19, "O66–Ir51": 3.37}, "other_bonds_since_the_reactants": "Ir49–O67, Ir52–O66 and Ir64–O68 formed"}, {"state": "the saddle", "is": "a saddle", "energy_eV": -3.02, "lengths_Å": {"Ru65–O66": 1.91, "Ru65–Ir52": 2.93, "O66–Ir51": 2.91}, "imaginary_wavenumber_per_cm": 56, "bonded_neighbours_Å": {"Ir51": "9 Ir at 2.65 to 2.73", "Ir52": "O66 2.00, 9 Ir at 2.67 to 2.86, Ru65 2.93", "Ru65": "O69 1.67, O68 1.83, O67 1.83, O66 1.91, Ir52 2.93, Ir64 3.04", "O66": "Ru65 1.91, Ir52 2.00, Ir63 2.35"}, "bader_charges_e": {"Ir51": -0.02, "Ir52": 0.17, "Ru65": 1.89, "O66": -0.84, "sum over the atoms from the gas": -1.16}, "work_function_eV": 5.95, "dipole_e_Å": -0.17, "other_bonds_since_the_reactants": "Ir49–O67, Ir63–O66, Ir64–Ru65 and Ir64–O68 formed"}, {"state": "the path's end", "is": "a minimum", "energy_eV": -3.47, "lengths_Å": {"Ru65–O66": 2.86, "Ru65–Ir52": 2.57, "O66–Ir51": 2.02}, "bonded_neighbours_Å": {"Ir51": "O66 2.02, 9 Ir at 2.64 to 2.78", "Ir52": "O66 2.08, Ru65 2.57, 9 Ir at 2.68 to 2.86", "Ru65": "O69 1.66, O67 1.81, O68 1.82, Ir52 2.57, Ir49 2.88, Ir64 3.02", "O66": "Ir63 2.00, Ir51 2.02, Ir52 2.08"}, "bader_charges_e": {"Ir51": 0.19, "Ir52": 0.1, "Ru65": 1.64, "O66": -0.81, "sum over the atoms from the gas": -1.4}, "work_function_eV": 5.86, "dipole_e_Å": -0.12, "other_bonds_since_the_reactants": "Ir49–Ru65, Ir49–O67, Ir52–O66, Ir63–O66, Ir64–Ru65 and Ir64–O68 formed"}]}, "structures": {"about": "Positions in Å of the reacting groups and the atoms that hold them, with the vacuum along +z. The slab is periodic in its plane, so two bonded atoms may be printed a cell apart. The minima and saddles are r²SCAN+rVV10's.", "the path's start": "Ir49 0.00 6.31 12.65; Ir51 2.73 1.54 12.56; Ir52 1.41 3.88 12.65; Ir63 0.00 1.52 12.55; Ir64 -1.40 3.89 12.65; Ru65 0.00 4.69 15.40; O66 1.42 3.87 14.61; O67 0.00 6.34 14.60; O68 -1.42 3.87 14.60; O69 -0.01 4.70 17.07", "the saddle": "Ir49 0.01 6.30 12.67; Ir51 2.75 1.52 12.54; Ir52 1.41 3.87 12.65; Ir63 0.02 1.55 12.61; Ir64 -1.45 3.88 12.61; Ru65 0.07 4.38 15.20; O66 0.90 2.90 14.32; O67 0.01 6.11 14.61; O68 -1.58 3.89 14.56; O69 0.40 4.19 16.82", "the path's end": "Ir49 0.00 6.35 12.63; Ir51 2.75 1.54 12.62; Ir52 1.43 3.93 12.74; Ir63 -0.03 1.50 12.61; Ir64 -1.42 3.90 12.67; Ru65 0.39 4.69 14.96; O66 1.32 2.20 13.89; O67 -0.01 6.43 14.61; O68 -1.19 3.84 14.63; O69 1.47 4.27 16.15"}, "notes_on_the_results": {"doubts": ["Another proposed path, which might be lower, came to nothing in DFT. The path has a hump, at which no saddle was found.", "One of the potential's lowest adsorbed complexes reacted as DFT relaxed it, by this step or another, so there may be a way with no barrier, or a deeper well before the saddle."]}, "run_times": ["search for the step's paths with the learned potential PET-MAD and D3(BJ) (69 atoms): 1,860 s on 16 vCPUs (AMD EPYC).", "first guesses at the step's saddles with the learned potential PET-MAD and D3(BJ) (69 atoms): 192 s on 16 vCPUs (AMD EPYC).", "searches for saddles and their ends with a learned potential, and not DFT, 3 runs (69 atoms): 16 to 96 s each on one shared H100.", "turning groups about their bonds, with no energies: 1 s on 4 vCPUs (AMD EPYC).", "relaxations with a learned potential, and not DFT, 2 runs (69 atoms): 28 to 39 s each on one shared H100.", "checks of the proposed structures with the learned potential PET-MAD and D3(BJ), 2 runs (69 atoms): 19 to 56 s each on 8 vCPUs (AMD EPYC).", "r²SCAN+rVV10 relaxation in our DFT code, with the learned potential PET-MAD choosing the steps, 8 runs (64 to 69 atoms): 95 to 730 s each on 16 vCPUs (AMD EPYC, Intel Xeon).", "r²SCAN+rVV10 single point in our DFT code, with a search for lower electronic states, 11 runs (64 to 69 atoms): 545 to 3,192 s each on 16 vCPUs (AMD EPYC, Intel Xeon).", "r²SCAN+rVV10 relaxation of a molecule in our DFT code, with the learned potential PET-MAD choosing the steps (5 atoms): 57 s on 8 vCPUs (Intel Xeon).", "r²SCAN+rVV10 single point of a molecule in our DFT code, with a search for lower electronic states (5 atoms): 36 s on 8 vCPUs (AMD EPYC).", "r²SCAN+rVV10 search for saddles and their ends in our DFT code, with the learned potential PET-MAD choosing the steps (69 atoms): 54,226 s on 16 vCPUs (Intel Xeon).", "search for the lowest product with the learned potential PET-MAD and D3(BJ) (69 atoms): 242 s on 16 vCPUs (AMD EPYC).", "rev-vdW-DF2 single point in our DFT code, with a search for lower electronic states, 2 runs (64 to 69 atoms): 251 to 559 s each on 16 vCPUs (AMD EPYC).", "RPBE single point in our DFT code, with a search for lower electronic states, 2 runs (64 to 69 atoms): 260 to 585 s each on 16 vCPUs (AMD EPYC, Intel Xeon).", "rev-vdW-DF2 single point of a molecule in our DFT code, with a search for lower electronic states (5 atoms): 57 s on 8 vCPUs (Intel Xeon).", "RPBE single point of a molecule in our DFT code, with a search for lower electronic states (5 atoms): 34 s on 8 vCPUs (Intel Xeon).", "rev-vdW-DF2 single points on 3 structures in our DFT code, with a search for lower electronic states (69 atoms): 2,393 s on 16 vCPUs (Intel Xeon).", "RPBE single points on 3 structures in our DFT code, with a search for lower electronic states (69 atoms): 1,466 s on 16 vCPUs (Intel Xeon).", "r²SCAN+rVV10 force constants by finite differences in our DFT code, 4 runs (64 to 69 atoms): 601 to 5,715 s each on 16 vCPUs (AMD EPYC, Intel Xeon, Intel Xeon 6975P-C).", "r²SCAN+rVV10 force constants by finite differences in our DFT code (5 atoms): 342 s on 8 vCPUs (Intel Xeon)."]}